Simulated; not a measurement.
{"formula": "CdInVF6", "space_group": "C2", "property": "band gap", "method": {"name": "HSE06, without phonons or spin–orbit coupling", "program": "dft", "known_error": "In our tests on 44 magnetic insulators of 3d metals, HSE06 missed the measured gap, mostly an edge of absorption, by 0.7 eV on average, and was usually too wide."}, "notes": ["Excitations within a partly filled d shell can absorb light far below this gap.", "HSE06 with spin–orbit coupling isn't set up here for magnets.", "Spin–orbit coupling, which is left out, may change this gap.", "Coordinates of k are in the reciprocal axes of the conventional cell.", "The remaining notes are on the crystal's structure and ground state.", "The crystal's structure is within 0.1 Å of space group P312.", "r²SCAN+U can choose the wrong magnetic order, or give one to a crystal that really has none.", "With a U, an order of the d orbitals can distort a crystal far more than it really does."], "caution": "The crystal's structure or ground state is in some doubt; see the notes after the results.", "structure": {"cell": {"a": 5.666, "b": 9.898, "c": 5.575, "beta": 90.08}, "sites": [["Cd", "2a", 0, 0, 0], ["In", "2b", 0, 0.3312, 0.5], ["V", "2a", 0, 0.6682, 0], ["F", "4c", 0.1178, 0.8163, 0.1995], ["F", "4c", 0.1604, 0.5347, 0.1969], ["F", "4c", 0.2104, 0.159, 0.1915]], "relaxed_in": "r²SCAN+U (U = 1 eV on V)", "starting_structure": "a calculated one from the Alexandria database"}, "values": {"band_gap_eV": 3.23, "gap_type": "direct", "valence_top_at": "zone-boundary point k = (0, 1, 0.5)", "conduction_bottom_at": "zone-boundary point k = (0, 1, 0.5)", "least_direct_gap_eV": 3.23, "band_gap_with_spin_orbit_eV": null, "sizes_of_the_largest_moments_within_atomic_spheres_μB": {"V": 1.55}}, "ground_state": {"method": "r²SCAN+U", "program": "dft", "energy_above_hull_meV_per_atom": 68, "band_gap_eV": 1.64, "magnetic_order": "ferromagnetic", "kind_of_order_is_decided_in_this_method": false}, "notes_on_the_results": {"notes": ["Both edges belong to the majority spin.", "The remaining notes are on the crystal's structure and ground state.", "The crystal's relaxation began in space group P312 with 9 atoms in the primitive cell, and didn't keep that symmetry.", "The magnetic order is undecided, since the lowest states are too close to rank with confidence.", "The gap depends on the order: in r²SCAN+U and on the same k-points, another state, with opposed spins and no net moment, has a gap that is 0.12 eV wider."]}, "run_times": {"this_property": ["HSE06 single point with band energies (9 atoms, 45 k-points, bands at 6 k-points, spin-polarised): 63 s on 16 vCPUs (Intel Xeon)."]}}